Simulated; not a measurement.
{"material": "amorphous B₈₀H₁₀O₅Si₅ at 2.341 g/cm³", "family": "covalent amorphous films", "design": {"base": "B", "second": "H", "second_percent": 10, "third": "Si", "third_percent": 5, "fourth": "O", "fourth_percent": 5, "packing": 99}, "nominal_atomic_percent": {"B": 80.0, "H": 10.0, "O": 5.0, "Si": 5.0}, "method": "One cell of this glass, which learned potentials quenched from the melt and DFT then relaxed. One cell's values scatter about the glass's. Springs hindered gas molecules from forming while it was hot, and O from bonding to C or H. The density is an input. So fast a quench leaves far more dangling bonds than a real film has, and the composition may really crystallise or unmix. VASP then calculated the cells in r²SCAN+rVV10 at one k-point, without spin. A cell counts as relaxed if no force is over 0.15 eV/Å. A learned potential proposes how the ions follow a strain or a field, and directions in which it slides are pinned. That can leave one cell's modulus a fifth too high. The moduli are Voigt's averages, an upper bound. Neighbours are counted within 0.4 Å of the sum of their covalent radii but not across four-membered rings, and their means are over the atoms other than hydrogen. The mean bond length averages each kind of bond's median, and leaves out bonds to hydrogen. The formation energy is from the elements' crystals and molecules, whose runs had their own cutoff and k-meshes, with no correction. The electrons' responses are plain r²SCAN's. The spectrum is of independent electrons on a finer mesh, with the empty bands raised by HSE06's shift. The index is at 633 nm, from ε∞ in a finite field, with that spectrum's dispersion. A defect's absorption can pull a cell's index below √ε∞.", "check_against_measurements": {"summary": "Against measurements on deposited films, at their measured densities, this method's mean error, and its root-mean-square error in a change, were: Young's modulus 15% high and 31% (9 cases, and 4 with no value); index 31% high and 76% (10 cases, and 7 with no value); dielectric constant κ 4% low and 23% (13 cases, and 1 with no value). Over amorphous materials of all sorts, they were 1% high and 2% for 50 bond lengths, and 1% high and 13% for 53 coordination numbers. The index did no better than predicting no change. No formation energy or thermal conductivity was compared.", "properties": {"Young's modulus": {"bar": "missed, with an error in a change of 31%, against a bar of 22% and 143% for predicting no change", "least_change_taken_as_resolved": "37%"}, "dielectric constant κ": {"bar": "missed, with an error in a change of 23%, against a bar of 15% and 40% for predicting no change", "least_change_taken_as_resolved": "27%"}, "mean bond length": {"bar": "missed, with an error in a change of 2.7% among films, against a bar of 2% and 22% for predicting no change", "least_change_taken_as_resolved": "4%"}, "mean coordination number": {"bar": "missed, with an error in a change of 13% (15% among films), against a bar of 10% and 69% for predicting no change", "least_change_taken_as_resolved": "17%"}}, "failed": {"refractive index": "an error in a change of 76%, against a bar of 3.5% and 18% for predicting no change"}}, "atoms_in_the_cell": {"B": 86, "H": 10, "O": 6, "Si": 6}, "density_g_per_cm3": 2.341, "youngs_modulus_gpa": 257.916, "mean_coordination": 5.52, "mean_bond_length_angstrom": 1.785, "formation_energy_ev_per_atom": 0.024, "pressure_gpa": 3.177, "bulk_modulus_gpa": 153.078, "shear_modulus_gpa": 105.773, "hse06_gap_between_levels_at_gamma_ev": 0.929, "failures": ["It gave no response to a field. Its ε∞ was very uneven or far too large, as a level in the gap can make it, and is left out."], "structure_from_the_learned_potential": {"cubic_cell_side_angstrom": 9.488, "positions_angstrom": {"B": [[8.457, 3.541, 2.426], [1.631, 5.503, 2.739], [1.32, 6.7, 9.413], [7.614, 8.728, 7.874], [4.675, 7.344, 2.02], [5.883, 6.976, 5.053], [1.915, 8.316, 8.099], [8.576, 7.376, 0.902], [5.136, 9.187, 1.589], [8.725, 3.863, 4.074], [6.691, 5.781, 6.163], [2.562, 5.105, 7.246], [0.824, 5.233, 6.773], [6.831, 8.327, 4.909], [6.919, 2.125, 6.096], [4.719, 0.215, 9.483], [3.404, 8.709, 0.82], [9.255, 6.625, 4.85], [7.746, 6.95, 5.504], [1.274, 2.812, 8.692], [2.612, 3.907, 8.566], [2.695, 4.148, 1.926], [7.461, 0.513, 5.4], [5.689, 8.925, 8.252], [9.273, 4.398, 1.066], [4.779, 6.388, 3.716], [2.924, 2.874, 3.091], [5.087, 6.394, 6.582], [1.712, 8.344, 0.38], [2.036, 2.647, 6.023], [3.162, 8.251, 5.424], [0.471, 8.097, 5.395], [3.788, 5.397, 6.156], [9.212, 6.006, 7.994], [3.043, 9.332, 4.016], [9.486, 8.874, 0.852], [8.413, 4.698, 9.079], [9.162, 3.142, 9.247], [9.121, 8.267, 2.5], [7.374, 8.019, 3.11], [3.858, 5.224, 4.5], [0.453, 9.223, 3.984], [3.214, 7.555, 3.655], [2.961, 9.133, 6.957], [3.236, 1.401, 6.45], [2.681, 4.486, 3.639], [1.313, 5.266, 0.985], [0.912, 4.564, 4.268], [0.203, 2.324, 6.326], [8.03, 8.499, 6.232], [1.53, 3.688, 7.226], [6.717, 7.523, 8.652], [5.09, 7.289, 8.094], [9.225, 5.09, 2.896], [6.764, 0.118, 2.163], [8.097, 1.813, 8.71], [1.764, 7.939, 6.453], [0.9, 0.043, 8.969], [0.246, 2.241, 1.899], [4.094, 6.831, 5.193], [9.187, 0.098, 5.566], [2.545, 5.61, 8.959], [3.887, 8.516, 8.497], [6.194, 6.0, 7.831], [6.174, 6.628, 2.844], [1.199, 3.464, 0.738], [9.252, 4.052, 7.623], [1.419, 1.919, 3.369], [8.678, 0.066, 8.87], [0.536, 2.858, 4.734], [6.981, 0.077, 3.831], [8.234, 2.734, 7.039], [9.268, 6.005, 0.324], [1.757, 0.963, 7.134], [0.657, 7.55, 3.691], [1.584, 6.516, 7.673], [8.757, 6.722, 3.093], [3.783, 8.835, 2.567], [6.344, 7.934, 1.694], [9.069, 2.247, 3.48], [2.142, 3.197, 4.513], [7.841, 6.881, 7.366], [4.026, 0.303, 5.488], [6.742, 2.452, 7.879], [8.518, 0.813, 4.067], [2.002, 2.374, 1.744]], "H": [[4.458, 1.38, 9.423], [5.681, 4.185, 0.592], [7.329, 3.384, 2.058], [3.638, 3.351, 8.767], [3.704, 4.405, 1.373], [3.912, 1.982, 7.276], [6.595, 5.623, 2.386], [2.592, 1.545, 1.144], [4.401, 4.435, 5.418], [4.042, 2.355, 3.116]], "O": [[1.559, 1.358, 8.519], [1.937, 6.919, 3.254], [0.458, 0.888, 6.508], [7.138, 7.436, 0.592], [1.679, 0.527, 3.782], [0.647, 5.516, 5.345]], "Si": [[6.438, 4.267, 8.793], [7.259, 3.96, 5.444], [5.666, 0.738, 6.725], [8.252, 1.077, 1.111], [4.041, 6.628, 0.18], [5.039, 0.691, 3.498]]}}, "structure_relaxed_by_dft": {"cubic_cell_side_angstrom": 9.488, "positions_angstrom": {"B": [[8.438, 3.554, 2.352], [1.678, 5.487, 2.753], [1.349, 6.603, 0.032], [7.623, 8.753, 7.868], [4.717, 7.339, 2.028], [5.841, 7.055, 5.033], [1.97, 8.232, 8.087], [8.57, 7.333, 0.798], [5.163, 9.132, 1.626], [8.731, 3.902, 3.986], [6.697, 5.873, 6.158], [2.526, 5.032, 7.244], [0.78, 5.248, 6.739], [6.817, 8.403, 4.867], [6.902, 2.2, 6.097], [4.711, 0.216, 0.024], [3.482, 8.716, 0.867], [9.24, 6.633, 4.82], [7.777, 7.046, 5.519], [1.175, 2.716, 8.754], [2.482, 3.809, 8.67], [2.775, 4.064, 1.951], [7.469, 0.602, 5.377], [5.647, 8.962, 8.243], [9.319, 4.271, 1.04], [4.72, 6.488, 3.709], [2.97, 2.836, 3.161], [5.056, 6.421, 6.565], [1.742, 8.24, 0.376], [2.279, 2.714, 6.134], [3.105, 8.261, 5.455], [0.395, 8.114, 5.419], [3.792, 5.378, 6.155], [9.141, 5.999, 7.946], [2.971, 9.364, 4.049], [0.015, 8.8, 0.862], [8.411, 4.619, 9.026], [9.042, 3.038, 8.577], [9.118, 8.249, 2.483], [7.41, 8.034, 3.105], [3.848, 5.253, 4.456], [0.391, 9.242, 3.951], [3.164, 7.598, 3.789], [2.971, 9.12, 6.962], [3.301, 1.364, 6.579], [2.698, 4.449, 3.652], [1.259, 5.262, 1.111], [0.944, 4.55, 4.235], [0.191, 2.386, 6.206], [7.982, 8.621, 6.243], [1.393, 3.632, 7.25], [6.689, 7.575, 8.633], [5.068, 7.33, 8.096], [9.261, 5.106, 2.783], [6.948, 0.021, 2.131], [7.946, 1.687, 8.68], [1.713, 7.956, 6.453], [0.961, 9.462, 8.993], [0.242, 2.396, 1.736], [4.043, 6.833, 5.222], [9.197, 0.162, 5.553], [2.563, 5.56, 8.932], [3.854, 8.522, 8.559], [6.138, 6.015, 7.834], [6.198, 6.623, 2.932], [1.413, 3.52, 0.763], [8.974, 4.289, 7.369], [1.425, 1.969, 3.423], [8.778, 9.396, 8.887], [0.481, 2.891, 4.645], [6.969, 0.171, 3.78], [8.238, 2.808, 6.957], [9.241, 5.925, 0.293], [1.802, 0.97, 7.202], [0.639, 7.562, 3.69], [1.557, 6.461, 7.731], [8.786, 6.711, 3.107], [3.792, 8.918, 2.58], [6.387, 7.911, 1.717], [9.073, 2.29, 3.383], [2.127, 3.198, 4.589], [7.784, 6.922, 7.359], [3.99, 0.313, 5.479], [6.699, 2.424, 7.859], [8.509, 0.885, 4.042], [2.08, 2.362, 1.792]], "H": [[4.466, 1.385, 0.071], [5.68, 4.175, 0.589], [7.304, 3.416, 1.995], [3.52, 3.238, 8.775], [3.785, 4.391, 1.415], [3.995, 1.789, 7.491], [6.566, 5.583, 2.486], [2.577, 1.467, 1.203], [4.476, 4.504, 5.377], [4.132, 2.315, 3.293]], "O": [[1.628, 1.276, 8.607], [1.94, 6.938, 3.31], [0.557, 0.977, 6.454], [7.107, 7.385, 0.578], [1.642, 0.53, 3.758], [0.672, 5.541, 5.299]], "Si": [[6.421, 4.257, 8.78], [7.386, 4.077, 5.483], [5.651, 0.769, 6.693], [8.372, 1.007, 1.066], [4.056, 6.607, 0.188], [5.01, 0.739, 3.727]]}}, "run_times": ["melt and quenches on learned NEPs in LAMMPS, and an anneal on PET-MAD-S 1.6, 6 runs (106 to 108 atoms): 3,624 to 3,923 s each on 4 vCPUs (Intel Xeon).", "r²SCAN+rVV10 relaxation in VASP, 6 runs (106 to 108 atoms): 514 to 1,170 s each on 16 vCPUs (AMD EPYC).", "r²SCAN response to a field in VASP, 3 runs (106 to 108 atoms): 704 to 1,483 s each on 16 vCPUs (AMD EPYC).", "a step, with no result: 3,328 s on 16 vCPUs (AMD EPYC).", "r²SCAN+rVV10 force constants in VASP, 2 runs (106 atoms): 387 to 483 s each on 16 vCPUs (AMD EPYC).", "r²SCAN+rVV10 elastic constants in VASP, 6 runs (106 to 108 atoms): 645 to 1,494 s each on 16 vCPUs (AMD EPYC, Intel Xeon).", "HSE06 levels in VASP, 4 runs (106 to 108 atoms): 48 to 61 s each on 16 vCPUs (AMD EPYC, Intel Xeon).", "r²SCAN optical spectrum in VASP, 4 runs (106 to 108 atoms): 195 to 257 s each on 16 vCPUs (AMD EPYC).", "r²SCAN+rVV10 force constants in VASP, with no result: 340 s on 16 vCPUs (Intel Xeon).", "r²SCAN response to a field in VASP, with no result: 2,775 s on 16 vCPUs (AMD EPYC)."]}